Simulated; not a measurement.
{"film": "amorphous La₂Si₂O₇", "guest": "Bi", "method": "Plane-wave PAW DFT in our DFT code, at Γ, in fixed periodic cells with one added atom of the guest. Many starts were proposed by a learned potential, and r²SCAN found every structure here, with a cutoff of 330 eV, coarse grids and a held total spin. Energies are single points at those structures, with a free spin and the program's search for lower electronic states, in r²SCAN, r²SCAN+rVV10 and PBEsol at 570 eV, and in HSE06 and DD-PBE0 at 510 eV. (The cutoffs are smooth, and the program's warnings quote their upper ends, 10% higher.) Another method may prefer another site, spin or path than r²SCAN's. DD-PBE0 is PBE0 with 1/ε∞ of exact exchange, here 0.31. A full shell with a wide gap was tested for a magnetic state only in r²SCAN. There is no spin–orbit coupling, and no thermal or zero-point term. A cell's highest filled and lowest empty Kohn–Sham levels are given where they lie at the guest, shifted for its images, which can put them outside the gap.", "cells": "The film is modelled by 6 periodic cells, with no surface, which were chosen from 8 for a low energy, a wide gap and few dangling bonds. First the learned potential PET-MAD-S 1.6 quenched them from the melt at a median rate of about 70 K/ps, with springs to keep hot anions from pairing. r²SCAN, in an earlier build of our DFT code, then aged each by keeping whichever of over 100 local disturbances lowered it, and r²SCAN+rVV10 relaxed it to zero stress. This record uses 2 of them.", "check_against_measurements": "We found no measured energy of solution or charge level to check these against. Ten ions' bonds in silica, two silicate glasses and As₂Se₃ were a mean of 3.7% from those in X-ray absorption, and mostly too long, which missed our mark of 3%. The measured ions have compensating charges nearby, which these lack, and six are in a glass of another composition.", "known_errors": "Cells scatter by a median 0.14 eV, and in 10 trials another seed's first search moved the stablest energy by a mean of 0.15 eV (each about 6% of a typical one), and at worst by 0.65 eV. In cells four times as large, 9 energies at charge +1 moved by a mean of 0.02 eV (about 1%), 16 at +2 by 0.10 eV (2%), and 10 at higher charges by 0.25 eV (5%), and at worst by 0.53 eV. About a tenth of charged sites have a potential that is centred away from the guest, and can be further off. VASP's r²SCAN, at the same structures, differed from 21 energies of solution by a mean of 0.04 eV (1.5%). A search twice as hard found a site over 0.1 eV lower for 16 of 81 charges, and ended that much higher for 3. Real films have rarer and deeper sites, and other defects, than a few small cells do, and their density may differ.", "film_alone": {"atoms_in_a_cell": {"La": 20, "O": 70, "Si": 20}, "density_g_per_cm3": 4.71, "r²SCAN_permittivity_at_Γ_as_a_median_of_three_cells": {"static": 13.55, "optical": 3.24}, "gap_at_Γ_eV": {"r²SCAN": 4.78, "r²SCAN+rVV10": 4.72, "PBEsol": 4.19, "HSE06": 6.01, "DD-PBE0": 7.32}}, "definitions": "An energy of solution is that of moving one atom from its own crystal (rhombohedral Bi, relaxed in each semilocal method on a dense mesh), or from the vacuum, to the lowest site found in a cell. Any electrons go to or from the middle of that method's gap. A real contact sets another Fermi level, and each eV higher adds the charge × 1 eV, so a negative energy needn't mean that the metal dissolves. A charge is the whole cell's, and needn't be the guest's oxidation state. Its images are corrected by Kumagai and Oba's scheme. Charges from −1 to +5 were tried. A learned potential relaxed over 100 starts in a cell, in its voids and its bonds, and at each charge r²SCAN relaxed the lowest few and some others. In cell 1 r²SCAN also started from low sites found there for In and W. In cell 2 r²SCAN also started from low sites found there for Mn and La. The guest replaces no atom, so a slow reaction with the film could end lower. A charge has values only if r²SCAN leaves no loose electron, hole or spin in the film in at least half of the cells, though the film's own bonds may take up or give a pair of electrons. A level under 0 or over the gap lies in a band. Two of the film's atoms count as bonded up to 0.33 Å over their covalent radii's sum, unless both are Si, Ge, B or P and they share two or more N, O or C neighbours. A bond is listed as broken or made only if their distance also changes by over 0.5 Å, and a metal's contacts with metals, Si or Ge aren't listed.", "stablest_charge_at_mid-gap": {"r²SCAN": "+3", "r²SCAN+rVV10": "+3", "PBEsol": "+3", "HSE06": "+3", "DD-PBE0": "+3"}, "references'_moments_μB": {"the_free_atom": 3.0}, "mean_charge_levels_over_the_valence_edge_eV": {"r²SCAN": {"+3/+1": 2.52, "+1/−1": 2.97}, "r²SCAN+rVV10": {"+3/+1": 2.52, "+1/−1": 2.94}, "PBEsol": {"+3/+1": 2.23, "+1/−1": 2.72}, "HSE06": {"+3/+1": 3.23, "+1/−1": 3.78}, "DD-PBE0": {"+3/+1": 3.97, "+1/−1": 4.53}}, "methods_agree_on": {"the_stablest_charge": true, "the_sign_from_its_crystal": true, "the_sign_from_the_free_atom": true}, "by_charge": {"−1": {"mean_from_its_crystal_eV": {"r²SCAN": 2.77, "r²SCAN+rVV10": 2.45, "PBEsol": 2.67}, "mean_from_the_free_atom_eV": {"r²SCAN": 0.49, "r²SCAN+rVV10": -0.09, "PBEsol": -0.23, "HSE06": 1.01, "DD-PBE0": 1.09}, "r²SCAN_lowest_sites": {"cell 1": {"charge_correction_in_that_eV": 0.07, "film's_bonds_changed": {"broken": {"La–O": 36, "Si–O": 3}, "made": {"La–O": 37, "Si–O": 2}}, "neighbours_Å": "O 2.25, O 2.52, Si 2.70", "guest's_Bader_charge_e": 0.14, "cell's_moment_μB": 0, "highest_filled_level": {"over_the_film's_valence_edge_eV": 2.54, "share_on_the_guest": 0.55}}, "cell 2": {"charge_correction_in_that_eV": 0.12, "film's_bonds_changed": {"broken": {"La–O": 8}, "made": {"La–O": 7, "Si–O": 1}}, "guest's_Bader_charge_e": -0.32, "cell's_moment_μB": 0, "highest_filled_level": {"over_the_film's_valence_edge_eV": 2.88, "share_on_the_guest": 0.55}}}}, "0": {"mean_from_its_crystal_eV": {"r²SCAN+rVV10": 2.32, "PBEsol": 2.53}, "mean_from_the_free_atom_eV": {"r²SCAN+rVV10": -0.22, "HSE06": 0.68, "DD-PBE0": 0.63}, "r²SCAN_lowest_sites": {"cell 1": {"film's_bonds_changed": {"broken": {"La–O": 6}, "made": {"La–O": 10}}, "neighbours_Å": "O 2.49, O 2.50, O 2.57, La 3.36, La 3.68", "guest's_Bader_charge_e": 0.22, "cell's_moment_μB": 1.0, "guest's_Hirshfeld_moment_μB": 0.54, "highest_filled_level": {"over_the_film's_valence_edge_eV": 2.47, "share_on_the_guest": 0.5}, "lowest_empty_level": {"over_the_film's_valence_edge_eV": 3.77, "share_on_the_guest": 0.47}}, "cell 2": {"film's_bonds_changed": {"broken": {"La–O": 8}, "made": {"La–O": 7, "Si–O": 1}}, "neighbours_Å": "O 2.32, O 2.36, La 3.36, La 3.72", "guest's_Bader_charge_e": 0.22, "cell's_moment_μB": 1.0, "guest's_Hirshfeld_moment_μB": 0.62, "highest_filled_level": {"over_the_film's_valence_edge_eV": 2.07, "share_on_the_guest": 0.55}, "lowest_empty_level": {"over_the_film's_valence_edge_eV": 3.0, "share_on_the_guest": 0.55}}}}}, "charges_with_no_value": {"+4": "In r²SCAN a hole lies in the film, or in a new bond between its anions, in most or all of the cells.", "+5": "In r²SCAN a hole lies in the film, or in a new bond between its anions, in most or all of the cells."}, "run_times": ["the guest's starting places, by geometry alone, 2 runs: 13 s each on 4 vCPUs (AMD EPYC 9755).", "relaxations with a learned potential, and not DFT, 28 runs (111 atoms): 6 to 35 s each on one shared H100.", "relaxations at each charge, in r²SCAN at the searches' cutoff, in our DFT code, 2 runs (111 atoms): 206 to 214 s each on one H100.", "relaxations at each charge, in r²SCAN at the searches' cutoff, in our DFT code, 11 runs (111 atoms): 331 to 2,172 s each on 4 vCPUs (AMD EPYC 9755).", "relaxations of the film with the guest taken out, in r²SCAN at the searches' cutoff, in our DFT code, 4 runs (110 atoms): 256 to 768 s each on 4 vCPUs (AMD EPYC 9755).", "single points in r²SCAN, with the search for lower states, in our DFT code, 4 runs (110 atoms): 148 to 418 s each on 8 vCPUs (AMD EPYC 9755).", "single points in r²SCAN, then r²SCAN+rVV10, then PBEsol, with the search for lower states, in our DFT code, 12 runs (110 to 111 atoms): 94 to 570 s each on 8 vCPUs (AMD EPYC, AMD EPYC 9755, Intel Xeon).", "single points in HSE06, then DD-PBE0, with the search for lower states, in our DFT code, 2 runs (110 atoms): 14 to 22 s each on one H200.", "single points in HSE06, then DD-PBE0, with the search for lower states, in our DFT code, 10 runs (111 atoms): 19 to 43 s each on one H100.", "the free atom in r²SCAN, in our DFT code (1 atoms): 50 s on 8 vCPUs (AMD EPYC).", "the free atom in r²SCAN+rVV10, in our DFT code (1 atoms): 84 s on 8 vCPUs (AMD EPYC).", "the free atom in PBEsol, in our DFT code (1 atoms): 26 s on 8 vCPUs (AMD EPYC).", "the free atom in HSE06, in our DFT code (1 atoms): 40 s on 8 vCPUs (AMD EPYC).", "the free atom in DD-PBE0, in our DFT code (1 atoms): 39 s on 8 vCPUs (AMD EPYC 9755).", "the guest's own crystal, relaxed in r²SCAN, in our DFT code (2 atoms): 26 s on 8 vCPUs (AMD EPYC).", "the guest's own crystal, relaxed in r²SCAN+rVV10, in our DFT code (2 atoms): 35 s on 8 vCPUs (AMD EPYC).", "the guest's own crystal, relaxed in PBEsol, in our DFT code (2 atoms): 16 s on 8 vCPUs (AMD EPYC)."]}